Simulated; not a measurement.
{"formula": "Ca3HgCl8", "space_group": "R-3m", "property": "spin–orbit splittings at the band edges", "method": {"name": "r²SCAN with spin–orbit coupling", "program": "dft", "known_error": "In our tests on 11 semiconductors with no atom heavier than tellurium, r²SCAN's split-off energies were typically 5% under the measured ones (in Carrier and Wei, arXiv:cond-mat/0403409), while its gaps are usually too narrow, and its spin splittings have had only one test against measurement (Sakano et al., arXiv:1205.3005)."}, "notes": ["The bands, and so the gap, were made self-consistent with spin–orbit coupling, with no atom moved.", "The crystal has an inversion, which with time reversal keeps every level twofold, so no band's spins are split.", "The remaining notes are on the crystal's structure and ground state.", "The gap of a halide in r²SCAN+rVV10 is typically 25 to 35% too narrow, by our tests."], "structure": {"cell": {"a": 8.09, "c": 17.065}, "sites": [["Ca", "9d", 0.5, 0, 0.5], ["Hg", "3b", 0, 0, 0.5], ["Cl", "6c", 0, 0, 0.2482], ["Cl", "18h", 0.1642, 0.8358, 0.5832]], "relaxed_in": "r²SCAN+rVV10", "starting_structure": "a calculated one from the Alexandria database"}, "values": {"r²SCAN_gap_without_the_coupling_eV": 2.8, "r²SCAN_gap_with_the_coupling_eV": 2.76, "valence_top_at": "Γ", "conduction_bottom_at": "Γ", "valence_spin_splitting_meV": 0, "valence_spin_splitting_coefficient_α_eV_Å": 0, "conduction_spin_splitting_meV": 0, "conduction_spin_splitting_coefficient_α_eV_Å": 0}, "ground_state": {"method": "r²SCAN+rVV10", "program": "dft", "energy_above_hull_meV_per_atom": 40, "magnetic_order": "none"}, "notes_on_the_results": {"notes": ["Without the coupling, neither edge is a threefold level that lies clear of the other bands, so no split-off energy is given.", "The remaining notes are on the crystal's structure and ground state.", "The crystal's relaxation began in space group C2/m with 12 atoms in the primitive cell, and ended within 0.03 Å of the higher symmetry of space group R-3m."]}, "run_times": {"this_property": ["r²SCAN single point, 2 runs (12 atoms): 8 s (3×3×3 k-mesh) and 13 s (5×5×5 k-mesh) on 4 vCPUs (Intel Xeon).", "r²SCAN single point with band energies, 2 runs (12 atoms, 3×3×3 k-mesh): 14 s (bands at 20 k-points) and 19 s (bands at 43 k-points) on 4 vCPUs (Intel Xeon).", "r²SCAN+SOC single point with band energies (12 atoms, 3×3×3 k-mesh, with a search for the band edges over many further k-points): 11 s on 16 vCPUs (Intel Xeon).", "Together these used 6.5 vCPU-minutes."]}}